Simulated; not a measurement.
{"formula": "TmNiAl2", "space_group": "Cmcm", "property": "optical response and colour of a metal", "method": {"name": "r²SCAN", "program": "our DFT code", "known_error": "In our tests on 21 metals, its reflectance near 633 nm missed the measured one by 4 percentage points in the median, but by 19 to 28 in copper, TiN and AuAl₂, and in an earlier test by 38 in VN."}, "notes": ["The spectrum is that of independent particles, without local fields or spin–orbit coupling. The free electrons' damping isn't calculated, but taken as 0.1 eV. The transitions between bands are smeared by 0.1 eV, and their lifetimes, which would smooth peaks and dips, are left out.", "A reflectance is a flat surface's at normal incidence, and the colour is that of its mirror reflection in daylight. They and ε are means over polarisations. The film is free-standing and has that mean ε, and the sunlight is AM1.5G. The sphere is far smaller than the wavelength, and a value for a range is a mean over photon energy.", "The 4f electrons of Tm are held in the core, so every transition from or to them is missing.", "The lowest plasmon is taken as the first energy at which ε₁ rises through zero with an ε₂ under 2, or under 5 if that zero is sharp. The strongest peak of energy loss can lie far higher. Over 8 eV ε₁ often grazes zero, so the plasmon can be many eV wide, and another zero could have counted. Its energy hasn't been tested against measurement.", "The remaining notes are on the crystal's structure and ground state.", "Tm is calculated as trivalent, with its 4f electrons held in the core, so their moment and levels are left out. Its PAW file is pslibrary's, regenerated with an added f projector that was set by agreement with VASP."], "values": {"unscreened_plasma_energy_of_free_electrons_eV": 4.06, "least_unscreened_plasma_energy_over_polarisations_eV": 3.22, "polarisation_of_plasmon_and_onset": "along a", "lowest_plasmon_eV": 15.39, "interband_onset_eV": null, "reflectance_percent": {"450 nm": 54, "550 nm": 53, "633 nm": 57, "650 nm": 57}, "permittivity_at_633_nm": {"ε1": -2.2, "ε2": 21}, "interband_ε2": {"0.5 eV": 38, "0.75 eV": 28, "1 eV": 17, "1.25 eV": 26, "1.5 eV": 33, "2 eV": 20, "3 eV": 12, "5 eV": 8.9}, "plasmonic_quality_−ε1/ε2_at_633_nm": 0.11, "colour_CIELAB": {"L*": 78, "a*": 2, "b*": 0, "C*": 2}, "sunlight_absorbed_by_an_opaque_piece_percent": 43, "daylight_through_a_10_nm_film_percent": 24, "width_of_hyperbolic_range_eV": 0.0, "absorption_of_a_small_sphere_in_water_um2_per_um3": {"400 to 700 nm": 17, "700 to 1350 nm": 4.7}, "mean_interband_ε2_from_800_to_2500_nm": 27}, "structure": {"cell": {"a": 4.018, "b": 9.963, "c": 6.811}, "sites": [["Tm", "4c", 0, 0.0621, 0.25], ["Ni", "4c", 0, 0.7852, 0.25], ["Al", "8f", 0, 0.3443, 0.0542]], "relaxed_in": "r²SCAN", "starting_structure": "a calculated one from the Materials Project"}, "ground_state": {"method": "r²SCAN", "program": "our DFT code", "energy_above_hull_meV_per_atom": 0, "magnetic_order_without_4f_moments": "none"}, "notes_on_the_results": {"notes": ["The free electrons' plasma energy is 4.06 eV (4.9 along a, 3.9 along b and 3.2 along c). The plasmon is given for light polarised along a, where the crystal conducts best. That polarisation's ε₁ first rises through zero at 1.13 eV, but with an ε₂ of 15 that is too damped to count as a plasmon. The lowest zero that is sharp, or has little loss, is the plasmon at 15.39 eV.", "Up to 8 eV, the mean ε₂ of the transitions between bands has a local peak of 37 at 1.4 eV. For light polarised along a, the ε₂ of the transitions between bands is already over 1 at 0.3 eV, the lowest energy that is looked at, so no onset is given. A clear window, in which it stays under 1 just above the plasmon, is looked for only where the plasmon lies under 5 eV.", "At 633 nm, by axis, ε is −6.5 + 18i along a, −1.6 + 24i along b and 1.6 + 19i along c. Depending on the polarisation, it reflects 60% along a, 58% along b and 52% along c, a contrast of 8 points.", "Between 0.5 and 5 eV, a small sphere of it in water absorbs with its most prominent peak at 3.12 eV, where its cross-section for each volume is 32 μm² per μm³ and ε is −1.5 + 7.1i for the polarisation that absorbs most. By 5 eV that cross-section has risen further, to 58. The sphere's plasmon needs ε₁ near −3.5 and a small ε₂.", "From 3.07 eV to 3.94 eV, ε₁ is negative for one polarisation and positive for another, and that is the widest of several such stretches. But to count as hyperbolic it has to be larger in size than ε₂ in both, and no such range is 0.05 eV wide. Within that stretch it comes nearest at 3.36 eV, where ε is 3.1 + 9.8i along a, 2.0 + 8.1i along b and −4.3 + 14i along c."]}, "run_times": {"this_property": ["Our DFT code, r²SCAN single point with independent-particle optics (8 atoms, 540 k-points, 61 empty bands): 22 min on 4 vCPUs (AMD EPYC)."]}}